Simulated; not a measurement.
{"formula": "Ga3AlP4", "space_group": "P-43m", "property": "a dopant's or impurity's charge states, levels and formation energy", "of": {"defect": "Pb on Al's site"}, "series": ["Guests on Al's site in Ga3AlP4 (P-43m)", "Pb on Al's site in different crystals"], "results": {"r²SCAN": {"method": {"name": "r²SCAN supercell at one k-point, searched from several starting structures in PBEsol, corrected for its size, and set against HSE06's band edges, with the energies of the states that are stable or nearly so from a larger supercell of 96 atoms", "program": "VASP 6.6.1 for the supercells and the alignment of the band edges, and our DFT code for the host's permittivities, gap in HSE06 and competing phases, with our own scripts for the search, the relaxations and the size correction", "known_error": "As it's run here, 16 levels of single donors were 0.12 eV from measured ones on average, or 39% of their mean depth. It gave no value for 4 more, which may be the harder ones. The tests of the method as it's run here weren't blind: the calculation, and our rules for which values count, were refined after results on those cases had been seen, though nothing was fitted to them. With earlier builds and no larger supercell, a blind test missed our pass mark on 20 donors, whose depths were 0.15 eV from measured ones on average (75% of the mean depth). Formation energies were checked only for 8 interstitial 3d metals in Si, and were 0.43 eV (16%) from measured ones on average, and mostly too low.", "formation_energies": "They are VASP's, all raised by 0.01 eV, which is our DFT code's difference from it on single points at a charge of +1, each with its own elements. That is because VASP's PAW files here are lighter."}, "values": {"host_band_gap_in_HSE06_eV": 2.29, "stable_charges": null, "transition_levels": [{"charges": "+1/0", "above_valence_band_eV": null, "below_conduction_band_eV": null}, {"charges": "0/-1", "above_valence_band_eV": null, "below_conduction_band_eV": null}], "formation_energy_with_fermi_level_at_valence_band_top_eV": {"+1": 0.02, "0": null, "-1": 3.89}, "formation_energy_with_fermi_level_in_mid_gap_eV": null, "growth_for_these_energies": {"favours_the_defect": "most", "chemical_potentials_from_elements_at_0_K_eV": {"Pb": -0.04, "Al": -1.44}, "in_equilibrium_with": ["solid Pb₃P₂ from Alexandria", "solid PbP₇ from the Materials Project", "solid AlP from the Materials Project"]}, "unpaired_electrons": {"+1": 0, "0": 1, "-1": 0}}, "bader_charges": {"method": "Bader's partition of r²SCAN's density in our DFT code, on VASP's structures and spins, in units of e. They are usually much smaller than formal charges.", "by_the_cell's_charge": {"+1": {"guest": 0.75, "atom_that_it_replaces": 2.21, "nearest_neighbours": [{"element": "P", "count": 4, "mean_charge": -0.8, "in_the_perfect_crystal": -1.24}]}, "−1": {"guest": 0.66, "atom_that_it_replaces": 2.21, "nearest_neighbours": [{"element": "P", "count": 4, "mean_charge": -0.95, "in_the_perfect_crystal": -1.24}]}}}, "second_code": {"method": "Our DFT code repeated the stable states in r²SCAN as single points on VASP's structures and spins, with its own PAW files and its own energies of the elements. It then searched each for a lower electronic state, with the spin free and the atoms held. The structures, the band edges, any change in a larger supercell and any hydrogen-like estimate are taken from the first calculation, so those aren't checked. For a localised carrier only the closed shell at its structure was repeated, since its energy is taken from that.", "search_by_charge": {"+1": "It found no state more than 0.05 eV lower.", "−1": "It found no state more than 0.05 eV lower."}}}, "HSE06": {"method": {"name": "HSE06 supercell at one k-point, with the atoms relaxed from where r²SCAN left them after a search in PBEsol, and corrected for its size, with r²SCAN's changes of energy in a larger supercell of 96 atoms", "program": "Our DFT code, after the semilocal runs in VASP 6.6.1, with our own scripts for the search, the relaxations and the size correction", "known_error": "As it's run here, 19 levels of single donors were 0.10 eV from measured ones on average, or 32% of their mean depth. It gave no value for 1 more, which may be the harder ones. The tests of the method as it's run here weren't blind: the calculation, and our rules for which values count, were refined after results on those cases had been seen, though nothing was fitted to them. With an earlier build of VASP, no larger supercell and the atoms held, a blind test missed our pass mark on 20 donors, whose depths were 0.13 eV from measured ones on average (59% of the mean depth)."}, "values": {"host_band_gap_eV": 2.29, "stable_charges": [1, 0, -1], "transition_levels": [{"charges": "+1/0", "above_valence_band_eV": 1.79, "below_conduction_band_eV": 0.49}, {"charges": "0/-1", "above_valence_band_eV": 2.21, "below_conduction_band_eV": 0.07}]}}, "DD-RSH-CAM": {"method": {"name": "DD-RSH-CAM supercell at one k-point, with the atoms relaxed from where r²SCAN left them after a search in PBEsol, and corrected for its size, with r²SCAN's changes of energy in a larger supercell of 96 atoms", "program": "Our DFT code, after the semilocal runs in VASP 6.6.1, with our own scripts for the search, the relaxations and the size correction", "known_error": "As it's run here, 20 levels of single donors were 0.15 eV from measured ones on average, or 50% of their mean depth, and mostly too deep. The tests of the method as it's run here weren't blind: the calculation, and our rules for which values count, were refined after results on those cases had been seen, though nothing was fitted to them. With an earlier build of VASP, no larger supercell and the atoms held, a blind test missed our pass mark on 17 donors, whose depths were 0.19 eV from measured ones on average (79% of the mean depth)."}, "values": {"host_band_gap_eV": 2.37, "stable_charges": [1, 0, -1], "transition_levels": [{"charges": "+1/0", "above_valence_band_eV": 1.9, "below_conduction_band_eV": 0.48}, {"charges": "0/-1", "above_valence_band_eV": 2.29, "below_conduction_band_eV": 0.09}], "capture_of_a_carrier": {"charge_before": 0, "captures": "hole", "zero_phonon_line_eV": 1.9, "relaxation_energy_eV": 0.22, "mean_phonon_energy_meV": 37, "huang_rhys_factor": 5.8, "classical_barrier_to_nonradiative_capture_eV": 3.26, "emission_peak_if_radiative_eV": 1.68, "emission_width_at_300_K_eV": 0.27}}}}, "formation_energy_from_the_elements_in_mid_gap": {"about": "The guest comes from its element at 0 K, and any atom that it replaces returns to its own, so no compound limits their chemical potentials. The Fermi level is in the middle of HSE06's gap, and each method has its own lowest charge there. The elements have r²SCAN's structures and magnetic orders in each method, but for weak moments and moves worth under 0.05 eV, and any change that r²SCAN found in a larger supercell is added in each. Unless it's noted otherwise, the r²SCAN and rev-vdW-DF2 values are VASP's, shifted by our DFT code's difference from it on single points in r²SCAN. The HSE06 value comes from the same code and supercells as its levels, with no dispersion forces. The rev-vdW-DF2 value comes from single points in VASP on r²SCAN's structures and spins, at each charge within 0.5 eV of the lowest in r²SCAN. HSE06's and rev-vdW-DF2's formation energies haven't been checked against measurements.", "r²SCAN": {"no_value": "It isn't settled in this method."}, "HSE06": {"program": "our DFT code", "charge": 1, "energy_eV": 2.63, "by_charge_with_fermi_level_at_valence_band_top_eV": {"+1": 1.49, "0": 3.28, "−1": 5.49}}, "rev-vdW-DF2": {"no_value": "It isn't settled in this method."}}, "explaining_quantities": {"about": "These are for the first supercell, and the charges that came out stable, except those whose energy is only an estimate. Each functional relaxes from the last one's structure, and stops once it's predicted to gain under 8 meV more (16 in r²SCAN, after its first step), so distances may be a few hundredths of an Å off its own minimum, or still the last one's. One k-point can split bonds that should be equal, by as much as 6% for a soft centre in a narrow gap, and so a splitting of that size doesn't show a real distortion. A guest's move off its site may be false too. Orbitals are Kohn–Sham ones at the supercell's one k-point, which misses the band edges, and count from that functional's own valence-band top with no correction for the cell's charge, so they aren't transition levels. The nearest atoms needn't all be bonded.", "host_band_edges_on_r²SCAN's_structure_with_the_mean_potentials_aligned": {"r²SCAN": {"valence_band_top_eV": 0.0, "conduction_band_bottom_eV": 1.89}, "HSE06": {"valence_band_top_eV": -0.26, "conduction_band_bottom_eV": 2.03}}, "host_static_permittivity_in_r²SCAN_principal_values": [10.9, 10.9, 10.9], "r²SCAN": {"moments_and_shares": "within VASP's atomic spheres", "nearest_atoms_of_the_replaced_atom_Å": {"P": [2.36, 2.36, 2.36, 2.36]}, "by_charge": {"+1": {"is_settled": false, "no_atom_moved_in_this_functional": true, "nearest_atoms_Å": {"P": [2.57, 2.57, 2.58, 2.58]}, "guest_off_its_site_Å": 0.0, "largest_move_of_a_host_atom_Å": 0.21, "the_cell's_moment_μB": 0, "highest_filled_orbital": {"eV": -0.69, "percent_on_the_guest": 2}, "lowest_empty_orbital": {"eV": 1.64, "percent_on_the_guest": 26}}, "0": {"is_settled": false, "nearest_atoms_Å": {"P": [2.64, 2.64, 2.64, 2.65]}, "guest_off_its_site_Å": 0.01, "largest_move_of_a_host_atom_Å": 0.29, "percent_of_the_trapped_carrier_on_the_guest": 25}, "-1": {"is_settled": false, "nearest_atoms_Å": {"P": [2.69, 2.7, 2.71, 2.79]}, "guest_off_its_site_Å": 0.31, "largest_move_of_a_host_atom_Å": 0.69, "the_cell's_moment_μB": 0, "highest_filled_orbital": {"eV": 1.45, "percent_on_the_guest": 22}, "lowest_empty_orbital": {"eV": 2.11, "percent_on_the_guest": 4}}}}, "HSE06": {"moments_and_shares": "Hirshfeld's and Voronoi's, in our DFT code", "nearest_atoms_of_the_replaced_atom_Å": {"P": [2.36, 2.36, 2.36, 2.36]}, "by_charge": {"+1": {"nearest_atoms_Å": {"P": [2.55, 2.55, 2.55, 2.55]}, "guest_off_its_site_Å": 0.0, "largest_move_of_a_host_atom_Å": 0.19, "the_cell's_moment_μB": 0, "highest_filled_orbital": {"eV": -0.73, "percent_on_the_guest": 1}, "lowest_empty_orbital": {"eV": 2.18, "percent_on_the_guest": 12}}, "0": {"no_atom_moved_in_this_functional": true, "nearest_atoms_Å": {"P": [2.64, 2.64, 2.64, 2.65]}, "guest_off_its_site_Å": 0.01, "largest_move_of_a_host_atom_Å": 0.29, "the_cell's_moment_μB": 1, "moment_on_the_guest_μB": 0.12, "highest_filled_orbital": {"eV": 1.57, "percent_on_the_guest": 15}, "lowest_empty_orbital": {"eV": 2.21, "percent_on_the_guest": 12}}, "-1": {"nearest_atoms_Å": {"P": [2.69, 2.7, 2.7, 2.78]}, "guest_off_its_site_Å": 0.32, "largest_move_of_a_host_atom_Å": 0.69, "the_cell's_moment_μB": 0, "highest_filled_orbital": {"eV": 1.58, "percent_on_the_guest": 13}, "lowest_empty_orbital": {"eV": 2.52, "percent_on_the_guest": 3}}}}, "DD-RSH-CAM": {"moments_and_shares": "Hirshfeld's and Voronoi's, in our DFT code", "nearest_atoms_of_the_replaced_atom_Å": {"P": [2.35, 2.35, 2.35, 2.35]}, "by_charge": {"+1": {"nearest_atoms_Å": {"P": [2.54, 2.54, 2.54, 2.54]}, "guest_off_its_site_Å": 0.0, "largest_move_of_a_host_atom_Å": 0.19, "the_cell's_moment_μB": 0, "highest_filled_orbital": {"eV": -0.71, "percent_on_the_guest": 1}, "lowest_empty_orbital": {"eV": 2.36, "percent_on_the_guest": 11}}, "0": {"no_atom_moved_in_this_functional": true, "nearest_atoms_Å": {"P": [2.63, 2.63, 2.63, 2.63]}, "guest_off_its_site_Å": 0.02, "largest_move_of_a_host_atom_Å": 0.29, "the_cell's_moment_μB": 1, "moment_on_the_guest_μB": 0.12, "highest_filled_orbital": {"eV": 1.66, "percent_on_the_guest": 15}, "lowest_empty_orbital": {"eV": 2.39, "percent_on_the_guest": 10}}, "-1": {"nearest_atoms_Å": {"P": [2.69, 2.69, 2.7, 2.77]}, "guest_off_its_site_Å": 0.33, "largest_move_of_a_host_atom_Å": 0.7, "the_cell's_moment_μB": 0, "highest_filled_orbital": {"eV": 1.59, "percent_on_the_guest": 13}, "lowest_empty_orbital": {"eV": 2.63, "percent_on_the_guest": 3}}}}}, "structure": {"host": {"relaxed_in": "r²SCAN", "relaxed_by": "our DFT code", "cell": {"a": 5.459}, "sites": [["Ga", "3c", 0, 0.5, 0.5], ["Al", "1a", 0, 0, 0], ["P", "4e", 0.25, 0.25, 0.25]], "starting_structure": "an ordered model of a disordered alloy, made by putting other elements into a structure from the Materials Project or the Crystallography Open Database and relaxing it with the learned potential PET-OMat"}, "defect_in_r²SCAN": {"supercell_vectors_Å": [[-5.459, -5.459, 5.459], [-5.459, 5.459, 5.459], [-5.459, 0.0, -10.919]], "the_16_nearest_atoms_from_the_guest_by_charge_Å": {"+1, not settled": [["P", -1.49, 1.49, -1.48], ["P", 1.49, 1.49, 1.49], ["P", 1.49, -1.48, -1.49], ["P", -1.49, -1.48, 1.49], ["Ga", 2.77, 0.03, -2.76], ["Ga", -2.77, 0.03, 2.77], ["Ga", -2.77, -2.77, -0.03], ["Ga", -0.03, -2.77, -2.77], ["Ga", 2.77, -2.76, 0.03], ["Ga", 0.03, -2.77, 2.78], ["Ga", -2.78, -0.02, -2.77], ["Ga", 2.78, -0.02, 2.78], ["Ga", 0.01, 2.78, -2.77], ["Ga", -2.78, 2.78, 0.02], ["Ga", -0.01, 2.78, 2.78], ["Ga", 2.78, 2.78, -0.01]], "0, not settled": [["P", 1.52, -1.54, -1.52], ["P", -1.52, -1.53, 1.52], ["P", 1.52, 1.53, 1.54], ["P", -1.53, 1.53, -1.52], ["Ga", 2.76, 0.0, -2.75], ["Ga", -2.77, 0.0, 2.76], ["Ga", 2.76, 2.78, 0.01], ["Ga", -0.01, 2.78, -2.77], ["Ga", -2.78, 0.0, -2.77], ["Ga", -0.01, -2.78, -2.77], ["Ga", 2.77, 0.0, 2.79], ["Ga", 2.78, -2.78, 0.01], ["Ga", 0.0, -2.78, 2.78], ["Ga", 0.0, 2.78, 2.78], ["Ga", -2.78, 2.78, 0.0], ["Ga", -2.79, -2.78, 0.0]], "-1, not settled": [["P", 1.28, 1.57, 1.78], ["P", -1.77, 1.58, -1.27], ["P", -1.62, -1.42, 1.64], ["P", 1.54, -1.76, -1.52], ["Ga", 2.6, 0.03, -2.57], ["Ga", -0.24, 2.81, -2.53], ["Ga", 2.55, 2.81, 0.26], ["Ga", -0.21, -2.79, -2.59], ["Ga", 2.61, -2.78, 0.24], ["Ga", -2.98, 0.06, -2.54], ["Ga", 2.56, 0.06, 3.0], ["Ga", -2.95, -2.72, 0.24], ["Ga", -0.21, -2.72, 2.97], ["Ga", -2.99, 2.83, 0.23], ["Ga", -0.21, 2.82, 3.0], ["Ga", -2.92, 0.03, 2.93]]}}}, "notes": {"on all the methods": ["Charges from +1 to −1 were calculated, in a supercell of 48 atoms whose images lie 9.5 Å apart. There, at one mean-value k-point, away from Γ, VASP relaxed 22 defect structures with PBEsol, and then, with r²SCAN, the best at each charge that the defect held. A relaxation stops, often at its first step in the second functional, once it is predicted to gain under 4 meV more in the first or 8 meV in the second (16 after its first step), and that gain is counted. One that runs out of steps may have up to 50 meV left. The size correction (after Kumagai and Oba) uses a static permittivity of 10.9. Of the structures in PBEsol, 12 began from random distortions, at charges of +1, 0 and −1. Where PBEsol left other forms near the best there, the lowest few were relaxed in r²SCAN too. That stage found no clearly lower state that is counted. Since the first supercell's size can decide between close structures, one more of them, at a charge of −1, was relaxed in r²SCAN in a larger one too. No clearly lower state came of that.", "Spin–orbit coupling is left out, and could move a level in the 6p shell of Pb by half an eV or more, though hardly one in its 6s shell.", "Only the nearest neighbours are listed, so longer bonds may be left out.", "Every value leaves out spin–orbit coupling, which in r²SCAN narrows the host's gap by 0.02 eV (1%).", "The host was relaxed with its symmetry kept. On a coarser k-mesh that both codes took, VASP's gap with the supercell's PAW files differs from our DFT code's in HSE06 by +0.000 eV (+0.0%), and in DD-RSH-CAM by +0.007 eV (+0.3%).", "DD-RSH-CAM's share of exact exchange comes from the electronic permittivity in r²SCAN, and wasn't made self-consistent. Fitted to the screening in the random-phase approximation on r²SCAN's bands, its inverse range is 1.25 Å⁻¹.", "The search can still miss a lower structure. In 91 settled defects of a random sample, twelve further random starting structures at each charge that they held lowered the least energy at some Fermi level by over 0.1 eV in 11, in r²SCAN's first supercell. The median of those falls was 0.4 eV (17% of the gap), and the largest 1.9 eV. Counting unstable charges too, 27 of 424 states fell by over 0.1 eV. This record's values include no such further random structures.", "To scale any error here, 0.1 eV is 4.4% of this crystal's gap in HSE06. The tests and other runs of ours that the methods' notes cite mostly used earlier builds of the programs."], "on r²SCAN": ["Aligned by the mean electrostatic potential, HSE06's valence-band top lies 0.26 eV below r²SCAN's, and its conduction-band bottom 0.14 eV above r²SCAN's, whose gap is 1.89 eV with the supercell's settings. Unless it is said below, a deep level stays put while those edges move, so its depth changes by that edge's shift.", "With r²SCAN, VASP also relaxed the states that are stable or nearly so in a larger supercell, of 96 atoms whose images lie 13.4 Å apart, and corrected them likewise. That changed their energies by −0.02 eV at +1, +0.02 eV at 0, 0.00 eV at 0 with the electron trapped and +0.10 eV at −1. The results include those changes, while the structures and the relaxation that follows a capture are the first cell's. Any other charge takes the change of the nearest one that was repeated without a trapped carrier. Counting from the valence-band top, the first cell alone gave (+1/0) at 1.60 eV; (0/−1) unsettled at 2.15 eV. Not all of that is settled.", "The charges' crossing (+1/−1) lies 1.94 eV above the valence-band top.", "At a charge of +1, it has 4 P at 2.57 Å, where Al had 4 P at 2.36 Å. At a charge of −1, it has 4 P at 2.69 to 2.79 Å, where Al had 4 P at 2.36 Å, and lies 0.3 Å off the site. At a charge of 0 the defect has the localised electron. 25% of its orbital is on one Pb, with 50% in all on four P nearby. The Pb's 4 bonds to P, of 2.57 Å, lengthen by 0.07 Å.", "These energies put the crystal 3 meV per atom above its competing phases of other formulas, which is within the functional's error, so it is taken as level with them, which narrows the chemical potentials' range or fixes them.", "The following capture's numbers are only for information, and aren't settled, since the energy of one of its two charges isn't. At a charge of 0 the defect can capture a hole from the valence-band top, which frees 1.62 eV. The atoms then move, by 1.2 amu^½ Å in mass-weighted distance, and give 0.23 eV to phonons, so the emission peaks at 1.39 eV. Of that relaxation, 0.05 eV is the correction for the cell's size, mostly for the ions' polarisation beyond it. The motion and its forces are only those within the cell. By the forces that set off that motion, the phonons' mean energy is 36 meV, and so the Huang–Rhys factor is 6.2. That makes the band 0.21 eV wide at half its height in the cold, and 0.27 eV at 300 K. The two states' parabolas cross 2.1 eV up, which is the classical barrier to capture without light. Any error in HSE06's gap passes into these energies.", "At a charge of 0 the electron is loosely trapped. In our tests such ones came out up to 1.1 eV deeper than in HSE06, so that charge's energy and levels aren't settled. That charge may be the lowest in mid-gap, so the energy there isn't settled.", "These numbers aren't settled, and are only for information. The charges that came out stable are +1, 0 and −1. With the Fermi level at the valence-band top, the formation energy came out at 1.64 eV at a charge of 0. A localised carrier's energy is from an orbital of the distorted cell without it, and moves with its band edge from r²SCAN to HSE06. Counted from the valence-band top, the runs put the level (+1/0) at 1.62 eV and the level (0/−1) at 2.26 eV. In mid-gap the formation energy came out at 1.16 eV.", "The chemical potentials rest on energies at 0 K in r²SCAN, by our DFT code, of the elements, the host and any competing phases, each relaxed within its symmetry and searched for lower magnetic states in small cells. Those phases were picked from lists of known and predicted crystals by earlier calculations and learned potentials' estimates, so one may have been missed. Unmeasured cells that seem to be only the host with a little of the guest weren't counted.", "The potentials depend on a compound of which our lists have no measured structure. If it isn't really so stable, the defect would usually cost less."], "on HSE06": ["Our DFT code then relaxed the perfect cell and four of the defect's structures in HSE06, on the same lattice. The perfect cell's atoms hardly moved. The valence-band top and the gap of 2.29 eV are HSE06's by our DFT code for the crystal's own cell, whose atoms were relaxed likewise, but on a k-mesh and with its symmetry kept. That hardly changed the gap.", "At each structure's end our DFT code searched for a lower electronic state, with the net spin free. The atoms were held in that search, so it can miss a state that is lower only once they have moved. For the states that count it found none more than 0.03 eV lower.", "With r²SCAN, VASP also relaxed the states that are stable or nearly so in a larger supercell, of 96 atoms whose images lie 13.4 Å apart, and corrected them likewise. That changed their energies by −0.02 eV at +1, 0.00 eV at 0 and +0.10 eV at −1. HSE06 wasn't run in that cell, and its energies at those charges are given the same changes. Any other charge takes the change of the nearest one that was repeated without a trapped carrier. Where its own electron is spread and not trapped, that state takes the change of the one without it.", "Counting from the valence-band top, the study from r²SCAN's energies, in the same gap, has (+1/0) at 1.62 eV; (0/−1) unsettled at 2.26 eV. That study's energy at a charge of 0 isn't plain r²SCAN's, whose self-interaction tends to spread a carrier. The trapped electron's energy is taken from its orbital, as calculated in the same structure without that carrier. Not all of that study's levels are settled.", "At a charge of +1, it has 4 P at 2.55 Å, where Al had 4 P at 2.36 Å. At a charge of 0, with one unpaired electron and 68% of the atoms' spin on four P and one Pb, it has 4 P at 2.64 Å, where Al had 4 P at 2.36 Å. At a charge of −1, it has 4 P at 2.69 to 2.78 Å, where Al had 4 P at 2.36 Å, and lies 0.3 Å off the site.", "The defect's own relaxation in HSE06 gained 0.01 eV at +1, 0.00 eV at 0 and 0.00 eV at −1. With self-interaction taken out, the study in r²SCAN traps an electron 0.67 eV from the conduction-band bottom, at a charge of 0. Methods can differ by half an eV or more on such a carrier, even on one structure.", "Of that relaxation, 0.05 eV is the correction for the cell's size, mostly for the ions' polarisation beyond it. The motion and its forces are only those within the cell. By the forces that set off that motion, the phonons' mean energy is 37 meV, and so the Huang–Rhys factor is 7.3. That makes the band 0.24 eV wide at half its height in the cold, and 0.30 eV at 300 K. The two states' parabolas cross 2.1 eV up, which is the classical barrier to capture without light. Any error in HSE06's gap passes into these energies. Stiff modes rule the phonons' mean energy, so the Huang–Rhys factor is a lower bound. This hybrid's light, as it's calculated here, wasn't checked against measurement.", "The level (0/−1) lies so near the conduction-band bottom that the charge −1 may not be stable."], "on DD-RSH-CAM": ["Our DFT code then relaxed the perfect cell and four of the defect's structures in DD-RSH-CAM, on the same lattice. The perfect cell's atoms moved by up to 0.01 Å, which gained 0.01 eV, and the defect's structures were given the same moves beforehand. The valence-band top and the gap of 2.38 eV are DD-RSH-CAM's by our DFT code for the crystal's own cell, whose atoms were relaxed likewise, but on a k-mesh and with its symmetry kept. That widened the gap by 0.01 eV. DD-RSH-CAM's share of exact exchange falls from 100% at short range to 11% at long range, which is the inverse of the crystal's electronic permittivity, and is half way between at 0.4 Å.", "At each structure's end our DFT code searched for a lower electronic state, with the net spin free. The atoms were held in that search, so it can miss a state that is lower only once they have moved. For the states that count it found none more than 0.03 eV lower.", "With r²SCAN, VASP also relaxed the states that are stable or nearly so in a larger supercell, of 96 atoms whose images lie 13.4 Å apart, and corrected them likewise. That changed their energies by −0.02 eV at +1, 0.00 eV at 0 and +0.10 eV at −1. DD-RSH-CAM wasn't run in that cell, and its energies at those charges are given the same changes. Any other charge takes the change of the nearest one that was repeated without a trapped carrier. Where its own electron is spread and not trapped, that state takes the change of the one without it.", "As the Fermi level rises through the gap, the defect's charge goes from +1 to 0, then −1. (+1/0) lies 1.90 eV above the valence-band top and 0.48 eV below the conduction-band bottom. (0/−1) lies 2.29 eV above the valence-band top and 0.09 eV below the conduction-band bottom.", "Counting from the valence-band top, the study from r²SCAN's energies, in HSE06's gap of 2.3 eV, has (+1/0) at 1.62 eV; (0/−1) unsettled at 2.26 eV. That puts (+1/0) 0.67 eV below HSE06's conduction-band bottom. That study's energy at a charge of 0 isn't plain r²SCAN's, whose self-interaction tends to spread a carrier. The trapped electron's energy is taken from its orbital, as calculated in the same structure without that carrier. Not all of that study's levels are settled.", "At a charge of +1, it has 4 P at 2.54 Å, where Al had 4 P at 2.35 Å. At a charge of 0, with one unpaired electron and 64% of the atoms' spin on four P and one Pb, it has 4 P at 2.63 Å, where Al had 4 P at 2.35 Å. At a charge of −1, it has 4 P at 2.69 to 2.77 Å, where Al had 4 P at 2.35 Å, and lies 0.3 Å off the site, and one P atom has moved 0.7 Å away from the defect's site.", "The defect's own relaxation in DD-RSH-CAM gained 0.01 eV at +1, 0.00 eV at 0 and 0.01 eV at −1. With self-interaction taken out, the study in r²SCAN traps an electron 0.67 eV from the conduction-band bottom, at a charge of 0. Methods can differ by half an eV or more on such a carrier, even on one structure.", "At a charge of 0 the defect can capture a hole from the valence-band top, which frees 1.90 eV. The atoms then move, by 1.3 amu^½ Å in mass-weighted distance, and give 0.22 eV to phonons, so the emission peaks at 1.68 eV. Of that relaxation, 0.04 eV is the correction for the cell's size, mostly for the ions' polarisation beyond it. The motion and its forces are only those within the cell. By the forces that set off that motion, the phonons' mean energy is 37 meV, and so the Huang–Rhys factor is 5.8. That makes the band 0.21 eV wide at half its height in the cold, and 0.27 eV at 300 K. The two states' parabolas cross 3.3 eV up, which is the classical barrier to capture without light. Any error in DD-RSH-CAM's gap passes into these energies. Stiff modes rule the phonons' mean energy, so the Huang–Rhys factor is a lower bound. This hybrid's light, as it's calculated here, wasn't checked against measurement.", "The level (0/−1) lies so near the conduction-band bottom that the charge −1 may not be stable."]}, "run_times": ["HSE06 single point, with a search for lower states, in our DFT code, 2 runs (48 atoms): 38 to 96 s each on 8 vCPUs (AMD EPYC).", "HSE06 relaxation, with a search for lower states, in our DFT code, 5 runs (48 atoms): 35 to 332 s each on 8 vCPUs (AMD EPYC, Intel Xeon).", "HSE06 band edges of the host in our DFT code (8 atoms): 6 s on 16 vCPUs (AMD EPYC).", "HSE06 relaxation of the host's own cell in our DFT code (8 atoms): 9 s on 8 vCPUs (AMD EPYC).", "HSE06 band edges of the host in our DFT code (8 atoms): 7 s on 8 vCPUs (AMD EPYC).", "DD-RSH-CAM single point, with a search for lower states, in our DFT code, 2 runs (48 atoms): 88 to 117 s each on 8 vCPUs (AMD EPYC, Intel Xeon).", "DD-RSH-CAM relaxation, with a search for lower states, in our DFT code, 5 runs (48 atoms): 55 to 528 s each on 8 vCPUs (AMD EPYC, Intel Xeon).", "DD-RSH-CAM band edges of the host in our DFT code (8 atoms): 7 s on 16 vCPUs (AMD EPYC).", "DD-RSH-CAM relaxation of the host's own cell in our DFT code (8 atoms): 35 s on 8 vCPUs (Intel Xeon).", "DD-RSH-CAM band edges of the host in our DFT code (8 atoms): 15 s on 8 vCPUs (AMD EPYC).", "HSE06 single point of a reference in our DFT code, 2 runs (1 atoms): 11 to 15 s each on 8 vCPUs (AMD EPYC).", "r²SCAN single point, with a search for lower states, in our DFT code, 4 runs (48 atoms): 22 to 40 s each on 8 vCPUs (AMD EPYC, Intel Xeon).", "r²SCAN single point of a reference in our DFT code, 2 runs (1 atoms): 6 to 7 s each on 8 vCPUs (AMD EPYC, Intel Xeon)."]}